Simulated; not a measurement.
{"formula": "ErBO3", "space_group": "C2/c", "property": "refractive index and optical absorption", "method": {"name": "r²SCAN by independent particles, moved to HSE06's gap, without excitons, local fields, phonons or spin–orbit coupling", "program": "our DFT code"}, "notes": ["The 4f electrons of Er are held in the core, so every transition from or to them is missing, and the real crystal can absorb light below these onsets.", "The onsets share the error of HSE06's gap. In our tests on 19 crystals other than halides to which it gave over 6 eV, HSE06 missed the measured gap, mostly an edge of absorption, by 0.65 eV on average, and was usually too narrow.", "Coordinates of k are in the reciprocal axes of the conventional cell.", "The remaining notes are on the crystal's structure and ground state.", "Er is calculated as trivalent, with its 4f electrons held in the core, so their moment and levels are left out. Its PAW file is pslibrary's, regenerated with an added f projector that was set by agreement with VASP.", "The gap in r²SCAN is usually too narrow, but the 4f levels that are left out, above all Pr's and Tb's, can really lie inside a wide gap, and make the real one narrower still."], "values": {"refractive_index_at_long_wavelengths": 1.78, "electronic_permittivity": 3.17, "refractive_index_at_589_nm": 1.8, "birefringence_at_long_wavelengths": 0.01, "birefringence_at_589_nm": 0.01, "abbe_number": 71, "onset_of_direct_absorption_at_1_per_μm_eV": 7.64, "onset_above_band_gap_eV": 0.2, "onset_of_direct_absorption_at_10_per_μm_eV": 7.99, "direct_absorption_at_589_nm_per_μm": 0, "efficiency_of_an_ideal_solar_cell_0.5_μm_thick_by_direct_absorption_percent": 0.0}, "measured": ["Measured on ErBO3 (phase not stated): refractive index 1.816 (at 589 nm, middle principal value)."], "structure": {"cell": {"a": 11.207, "b": 6.481, "c": 9.479, "beta": 112.79}, "sites": [["Er", "4c", 0.25, 0.25, 0], ["Er", "8f", 0.0855, 0.2442, 0.4994], ["B", "4e", 0, 0.8254, 0.25], ["B", "8f", 0.1205, 0.4617, 0.2467], ["O", "4e", 0, 0.3638, 0.25], ["O", "8f", 0.0487, 0.0651, 0.8929], ["O", "8f", 0.1091, 0.3078, 0.7481], ["O", "8f", 0.1256, 0.4078, 0.1011], ["O", "8f", 0.2235, 0.4066, 0.3892]], "relaxed_in": "r²SCAN", "starting_structure": "a measured one from the Crystallography Open Database"}, "ground_state": {"method": "r²SCAN", "program": "our DFT code", "energy_above_hull_meV_per_atom": 0, "magnetic_order_without_4f_moments": "none"}, "notes_on_the_results": {"notes": ["Every transition is moved up by 1.19 eV, which makes the least direct gap 7.47 eV, as in HSE06. The band gap in HSE06 is 7.44 eV, and without phonons nothing is absorbed between the two.", "The transition across r²SCAN's least direct gap, at the zone-boundary point k = (1, 0, 0), is weak: its Kane energy 2|p|²/m is 0.23 eV, as a mean over polarisations. The first transition at that point whose mean Kane energy is 1 eV or more lies 1.39 eV higher.", "Some polarisation reaches 1 per μm at 7.51 eV, and at 7.80 eV all of them do, a spread of 0.30 eV. The first polarisation lies perpendicular to the ab plane and the last at 11° from a, 80° apart.", "Up to 14 eV, the mean ε₂, smoothed, has a peak of 4.9 at 10.6 eV."], "on_the_method": {"known_error": "We have no test with 4f electrons held in the core, and in our tests on 54 other crystals with direct gaps over 1.2 eV, it missed the refractive index measured below the gap by 3% on average."}}, "run_times": {"this_property": ["Our DFT code, HSE06 single point with band energies (30 atoms, 18 k-points, bands at 5 k-points): 2.4 min on 16 vCPUs (AMD EPYC).", "Our DFT code, r²SCAN single point with independent-particle optics, 2 runs (30 atoms, 63 k-points): 16 s (1 k-point for the optics, 85 empty bands) and 4.3 min (110 empty bands) on 16 vCPUs (AMD EPYC).", "Together these used 1.9 vCPU-hours."]}}